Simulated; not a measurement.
{"formula": "La8CoPd2", "space_group": "C2/m", "property": "a calculation that gave no result", "of": {"calculation": "the spins' linear response", "settings": {"transition": "Curie", "functional": "r2SCAN"}}, "method": {"name": "the spins' linear response, for the crystal as relaxed in r²SCAN", "program": "dft"}, "notes": ["The remaining notes are on the crystal's structure and ground state.", "r²SCAN puts the magnetic metals Cr, Fe and Co too low in energy beside many of their compounds, so one that has been made can seem unstable, most of all where that element is among its competing phases.", "r²SCAN can give a metal moments that are too large, or that the real one lacks, and can choose the wrong order."], "structure": {"cell": {"a": 19.218, "b": 3.957, "c": 9.271, "beta": 94.43}, "sites": [["La", "4i", 0.0939, 0, 0.5377], ["La", "4i", 0.1566, 0, 0.9813], ["La", "4i", 0.2801, 0, 0.6633], ["La", "4i", 0.4904, 0, 0.8089], ["Co", "2a", 0, 0, 0], ["Pd", "4i", 0.3298, 0, 0.2622]], "relaxed_in": "r²SCAN", "starting_structure": "a calculated one from the Alexandria database"}, "ground_state": {"method": "r²SCAN", "program": "dft", "energy_above_hull_meV_per_atom": 42, "magnetic_order": "ferromagnetic", "kind_of_order_is_decided_in_this_method": false}, "notes_on_the_results": {"notes": ["The calculation in r²SCAN gave no ordering temperature. The response couldn't be completed, as happens where a moment dies on the finer mesh or the state is unstable, so there are no values."]}, "run_times": {"this_calculation": ["r²SCAN single point (11 atoms, 60 k-points, spin-polarised, light settings): 60 s on 4 vCPUs (AMD EPYC).", "r²SCAN single point with exchange couplings, stopped by an error (11 atoms, 270 k-points, spin-polarised): 6.9 min on 16 vCPUs (Intel Xeon).", "Together these used 1.9 vCPU-hours."]}}